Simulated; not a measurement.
{"formula": "MnSe2", "space_group": "Pa-3", "property": "altermagnetism and spin splitting", "method": {"name": "r²SCAN", "program": "dft", "known_error": "Its classing of a given order agreed with a second analysis for all 137 antiferromagnets in our tests, so it is as sure as the calculated order and structure."}, "notes": ["These values belong to the calculated collinear order, which may well not be the real one, and another order would have others.", "The remaining notes are on the crystal's structure and ground state.", "A real form can lie above another if it is made at high pressure or temperature. DFT can also misrank two forms, as r²SCAN puts rutile above anatase, and hcp Co above bcc.", "r²SCAN can choose the wrong magnetic order, or give one to a crystal that really has none."], "caution": "The crystal's structure or ground state is in some doubt; see the notes after the results.", "structure": {"cell": {"a": 6.407}, "sites": [["Mn", "4a", 0, 0, 0], ["Se", "8c", 0.3924, 0.3924, 0.3924]], "relaxed_in": "r²SCAN", "starting_structure": "a measured one from the Crystallography Open Database"}, "values": {"is_altermagnet": false, "largest_spin_moment_within_a_sphere_μB": 4.34, "best_other_order_less_best_altermagnet_meV_per_magnetic_atom": -2.7}, "measured": ["Measured: ordered moment 5 μB (cubic, for Mn, 4.2 K).", "Measured: ordered moment 5 μB (pyrite, for Mn)."], "ground_state": {"method": "r²SCAN", "program": "dft", "energy_above_hull_meV_per_atom": 47, "magnetic_order": "antiferromagnetic"}, "notes_on_the_results": {"notes": ["In the calculated order, spins are opposed in 2/3 of the Mn–Mn pairs at 4.53 Å and in 1/3 at 6.41 Å. The real crystal's pattern can be another.", "It isn't an altermagnet, since a translation takes one spin's atoms to the other's, which makes the two spins' bands the same at every k-point. Of the orders that were searched, the best altermagnet lies 2.7 meV per Mn higher. The two oppose about the same shares of the near pairs of spins, so a list of orders by those shares may show them as one.", "The remaining notes are on the crystal's structure and ground state.", "The crystal lies 47 meV per atom above another structure of this formula, one from our own calculations in space group P-3m1.", "In rougher runs, whose k-points may differ, another magnetic order has nearly the lowest one's energy, and a gap in r²SCAN that is about 0.4 eV narrower.", "In its magnetic order, a distortion shifts atoms by up to 0.01 Å, which is averaged out in the structure that is given.", "Without a U, the gap in r²SCAN of a compound with moments on an open d shell can be several times too narrow."]}}